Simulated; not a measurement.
{"formula": "MoTe2", "space_group": "P6_3/mmc", "property": "spin–orbit splittings at the band edges", "method": {"name": "r²SCAN with spin–orbit coupling", "program": "dft", "known_error": "In our tests on 11 semiconductors with no atom heavier than tellurium, r²SCAN's split-off energies were typically 5% under the measured ones (in Carrier and Wei, arXiv:cond-mat/0403409), while its gaps are usually too narrow, and its spin splittings have had only one test against measurement (Sakano et al., arXiv:1205.3005)."}, "notes": ["The bands, and so the gap, were made self-consistent with spin–orbit coupling, with no atom moved.", "The crystal has an inversion, which with time reversal keeps every level twofold, so no band's spins are split.", "Coordinates of k are in the reciprocal axes of the conventional cell.", "The remaining notes are on the crystal's structure and ground state.", "Without spin–orbit coupling, a narrow gap in r²SCAN+rVV10 of a compound of Sb, Te, Hg or Tl can be too wide as well as too narrow."], "values": {"r²SCAN_gap_without_the_coupling_eV": 0.89, "r²SCAN_gap_with_the_coupling_eV": 0.87, "valence_top_at": "Γ", "conduction_bottom_at": "near k = (0.2, 0.2, 0)", "valence_spin_splitting_meV": 0, "valence_spin_splitting_coefficient_α_eV_Å": 0, "conduction_spin_splitting_meV": 0, "conduction_spin_splitting_coefficient_α_eV_Å": 0}, "measured": ["The measured band gap is 0.88 eV, an indirect gap, at 300 K, by optical transmission spectroscopy, on flakes of a single crystal, taken here to be of the form with space group P6_3/mmc (Gutiérrez Lezama et al., arXiv:1407.1219, 2014).", "A measured gap includes the effects of vibrations and of spin–orbit coupling, which usually narrow it, and an optical one is lower again by the exciton's binding. Where the gap is indirect, a value that isn't said to be direct or indirect may be the lowest direct gap.", "Measured: band gap 1.0 eV (2H, bulk, indirect).", "Measured: band gap 0.83 eV (2H hexagonal).", "Measured: band gap 1.0 eV (2H, indirect, bulk)."], "structure": {"cell": {"a": 3.542, "c": 14.18}, "sites": [["Mo", "2c", "1/3", "2/3", 0.25], ["Te", "4f", "1/3", "2/3", 0.6234]], "relaxed_in": "r²SCAN+rVV10", "starting_structure": "a measured one from the Crystallography Open Database"}, "ground_state": {"method": "r²SCAN+rVV10", "program": "dft", "energy_above_hull_meV_per_atom": 0, "magnetic_order": "none"}, "notes_on_the_results": {"notes": ["Without the coupling, neither edge is a threefold level that lies clear of the other bands, so no split-off energy is given."]}, "run_times": {"this_property": ["r²SCAN single point, 2 runs (6 atoms): 2 s (98 k-points) and 3 s (363 k-points) on 4 vCPUs (AMD EPYC).", "r²SCAN single point with band energies, 2 runs (6 atoms, 243 k-points): 3 s (bands at 14 k-points) and 7 s (bands at 91 k-points) on 4 vCPUs (AMD EPYC).", "r²SCAN+SOC single point with band energies (6 atoms, 128 k-points, with a search for the band edges): 32 s on 16 vCPUs (AMD EPYC).", "Together these used 9.5 vCPU-minutes."]}}